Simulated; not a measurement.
{"subject": "Diffusion of one Pd adatom on θ-TaN(0001), with a full layer of NH in the places of the next N", "series": ["Adatoms on θ-TaN(0001), with a full layer of NH in the places of the next N, in which the adatom changes"], "substrate": "The cell has Ta₄₈H₁₂N₄₈ and one adatom, in 10.15 × 10.15 Å at 120°, and is 26.4 Å high. The slab was cut from the bulk crystal, with 7 atomic layers, and Ta outermost on both sides before its top was covered. The lowest 3 are held at the bulk's places. Its lattice constants are r²SCAN+rVV10's. θ-TaN has the structure of WC, and isn't the usual hexagonal phase, ε. Barrier films are mostly cubic or amorphous. The full, ordered layer is an idealised ending. The clean slab was relaxed in each semilocal method, also from one random shake, which found nothing lower by over 0.02 eV.", "method": {"rev-vdW-DF2": "Plane-wave PAW in the DFT code, with a cutoff of 510 eV (the middle of a smooth one), 3 × 3 k-points centred on Γ, Gaussian smearing of 0.15 eV extrapolated to zero, and a dipole correction. Sites and saddles were run without spin, unless a test of each found a lower magnetic state. Each site and saddle is converged to 0.03 eV/Å on DFT's own forces, and each saddle's DFT curvature along its path is negative or nearly zero, unless a doubt says otherwise. Forces had an SCF tolerance of 1e-6 eV an atom, which is looser than the default. Each energy had the default, and the program's search for lower electronic states. In a magnetic slab that search keeps the order of the slab's moments.", "r²SCAN+rVV10": "Converged in the same way in the same cell, with a cutoff of 510 eV. Its points began at rev-vdW-DF2's, and it had no search of its own for other sites or paths.", "RPBE": "Converged in the same way in the same cell, with a cutoff of 510 eV. Its points began at rev-vdW-DF2's, and it had no search of its own for other sites or paths.", "search": "The learned potential PET-MAD-S v1.6.0 and then PET-OMat-S v1.0.0, corrected to this case's 28 rev-vdW-DF2 points, proposed the structures. From 6 unlike places it found 1 site and traced 1 path between sites. Exchange with the surface's atoms isn't covered. Every energy here is DFT's, but which sites a saddle joins, and the stability of each point in other directions, rest on that corrected potential. Two uncorrected potentials also relaxed starts on and between the surface's caps. DFT tried 2 proposals of theirs, which gave no site under the lowest until then.", "left_out": "The energies have no zero-point or thermal part, and no spin–orbit coupling. The cell is neutral, and the surface has no defects but those named."}, "known_errors": ["Against 87 measured barriers on flat faces, mostly of metals, r²SCAN+rVV10's median error is 26% (0.08 eV), more often too high than too low, which misses our mark of 20%. Between cases that share an adatom or a substrate and differ by over 0.1 eV, it has the right order in 169 of 186 pairs, with a mean error of 47% of the mean difference. The measurements have errors too, and those of different laboratories sometimes differ severalfold. Only 9 of them aren't on metals (Ge(001), Si(001), TiO2(110), graphene), and there the median error is 31% (0.09 eV), or 26% in PBEsol.", "Against 26 measured adsorption energies of metal atoms, nearly all on metals, r²SCAN+rVV10's median error is 26% (0.53 eV; always guessing the measured median gives 15%), and it binds too strongly in 21. That misses our mark of 10%.", "A harder search from other starts, begun on another potential, was made for 19 random cases of this sort (4 slower ones, on the less symmetric faces above all, had not ended, and may do worse). It changed 1 of 18 barriers by over 0.03 eV (+0.12 eV), and 3 more had a value in only one of the searches. Rearranged structures are only met by chance, and it met one over 0.1 eV below the usual search's lowest in 4 of those cases. In one its lowest site was 0.1 eV (3%) lower.", "Thicker or wider slabs of this sort weren't tried with an adatom."], "meanings": "An adsorption energy is from the clean slab and the free atom, and is negative where the atom binds. A barrier for hopping is the highest saddle on the lowest route that was found from the adatom's lowest site to a copy of it, less that site's energy. A structure counts as rearranged, and not as a site, if an atom of the slab has left its place, or if the adatom lies over 2 Å below where it would touch the slab from above (by covalent radii). Hydrogen isn't counted in that height, and at a site the hydrogens may have turned, and one may have left its atom, by up to 4.2 Å.", "doubts": ["Some of these results are doubtful; see the notes after them."], "energies_eV": {"barrier for hopping, in the easiest direction": {"rev-vdW-DF2": 0.093, "r²SCAN+rVV10": 0.162, "RPBE": 0.034}, "adsorption energy at the search's lowest site, which is only metastable": {"rev-vdW-DF2": -1.081, "r²SCAN+rVV10": -1.371, "RPBE": -0.343}, "adsorption energy in a structure with a surface bond to H opened": {"rev-vdW-DF2": -1.432, "r²SCAN+rVV10": -1.653, "RPBE": -0.683}}, "agreement_between_methods": ["The barrier for hopping spans 0.128 eV among these 3 methods, or 133% of their mean size.", "The adsorption energy spans 1.028 eV among these 3 methods, or 110% of their mean size.", "The adsorption energy in a structure with a surface bond to H opened spans 0.970 eV among these 3 methods, or 77% of their mean size.", "They agree on the sign of each energy that more than one of them gives."], "rates_per_second": {"about": "At 25, 100, 250 and 400 °C, for crossing one copy of that saddle from the site that its barrier counts from, by transition-state theory with no tunnelling or recrossing. Every method takes rev-vdW-DF2's prefactors, which treat the adatom alone, on a held slab, as a quantum harmonic oscillator. The prefactors haven't been checked against measurements, and an error of 0.1 eV in a barrier changes a rate 49-fold at 25 °C and 5.6-fold at 400 °C.", "hopping, in the easiest direction": {"prefactor": "1.3e12, 1.3e12, 1.3e12, 1.3e12 (from vibrations of 1.6, 1.7 and 2.9 THz at the site, and 1.4 and 4.2 THz across the saddle)", "note": "The barrier is under 3 kT from 25 °C in RPBE, and from 100 °C in rev-vdW-DF2, and from 400 °C in r²SCAN+rVV10. The motion is then no longer by separate hops, and the rate is only a scale.", "rev-vdW-DF2": "3.4e10, 7.1e10, 1.6e11, 2.6e11", "r²SCAN+rVV10": "2.3e9, 8.3e9, 3.5e10, 7.8e10", "RPBE": "3.4e11, 4.4e11, 6.0e11, 7.1e11", "fastest_over_slowest": "1.5e2, 54, 17, 9.1"}}, "routes_in_rev-vdW-DF2": {"barrier for hopping, in the easiest direction": "Routes of this height span the whole plane. On the corrected potential one of them has 1 move, of 2.9 Å, and advances by (0.0, -2.9) Å."}, "sites_and_saddles_in_rev-vdW-DF2": {"lowest site": {"nearest_neighbours_A": "1 H at 2.15, 1 H at 2.16, 1 H at 2.18, 1 N at 2.44, 1 N at 2.45, 1 N at 2.50, 1 Ta at 2.94", "height_over_the_clean_slab's_outermost_atom_A": 0.71, "most_displaced_atom_of_the_slab": "H, by 0.37 Å", "adatom's_Bader_charge_e": 0.05, "adatom's_Hirshfeld_moment_muB": 0.0, "change_in_the_work_function_eV": 0.25, "atoms_around_the_adatom_A": "Pd 0.00 0.00 0.00; H 1.05 -1.74 -0.72; H -2.03 0.05 -0.72; H 1.02 1.79 -0.72; N 0.90 -1.48 -1.72; N -1.75 0.05 -1.72; N 0.90 1.58 -1.72; Ta 0.02 0.05 -2.94; H -1.66 -2.86 -0.71; H 3.38 0.05 -0.71; H -1.66 2.96 -0.71; N -1.68 -2.89 -1.74; N 3.41 0.05 -1.74; N -1.68 2.99 -1.74; Ta 0.00 -2.88 -2.98; Ta -2.52 -1.43 -2.98; Ta 2.56 -1.40 -2.98; Ta -2.52 1.53 -2.98"}, "saddle of the hop": {"energy_over_the_lowest_site_eV": 0.093, "nearest_neighbours_A": "1 H at 2.08, 1 N at 2.09, 2 H at 2.46, 2 N at 3.07, 2 H at 3.18, 2 Ta at 3.58", "height_over_the_clean_slab's_outermost_atom_A": 1.01, "most_displaced_atom_of_the_slab": "H, by 0.85 Å", "adatom's_Bader_charge_e": 0.0, "adatom's_Hirshfeld_moment_muB": 0.0, "change_in_the_work_function_eV": 0.38, "adatom's_rough_share_of_the_motion_along_the_path": 0.87, "atoms_around_the_adatom_A": "Pd 0.00 0.00 0.00; H 1.61 0.00 -1.31; N 0.76 0.00 -1.95; H -1.73 1.43 -1.01; H -1.73 -1.43 -1.01; N -1.76 -1.47 -2.04; N -1.76 1.47 -2.04; H 0.81 -2.91 -1.01; H 0.80 2.91 -1.01; Ta -0.03 -1.46 -3.27; Ta -0.03 1.46 -3.27; N 0.82 -2.94 -2.03; N 0.82 2.95 -2.03; H 3.37 -1.48 -1.00; H 3.37 1.48 -1.00; Ta 2.52 0.00 -3.29; Ta -2.56 0.00 -3.28; N 3.36 -1.46 -2.03; N 3.36 1.47 -2.03"}, "structure with a surface bond to H opened": {"found": "Apart from the search, by a relaxation that began with the atom inside such a bond. Here one N–H bond has gone from 1.02 to 2.88 Å, with that H 1.58 Å from the adatom. Any other method relaxed this structure.", "nearest_neighbours_A": "1 H at 1.58, 1 N at 1.93, 1 H at 2.60, 1 H at 2.61, 1 N at 3.01, 1 H at 3.02, 1 N at 3.02, 1 H at 3.05, 1 Ta at 3.19", "height_over_the_clean_slab's_outermost_atom_A": 0.76, "most_displaced_atom_of_the_slab": "H, by 1.86 Å, with its neighbours 1 Pd at 1.58 Å", "adatom's_Hirshfeld_moment_muB": 0.0, "atoms_around_the_adatom_A": "Pd 0.00 0.00 0.00; H 0.63 1.06 0.99; N 0.33 0.55 -1.82; H -2.31 -0.92 -0.75; H 0.38 -2.47 -0.75; N -2.24 -0.94 -1.77; H -2.17 1.96 -0.77; N 0.34 -2.42 -1.77; H 2.81 -0.91 -0.77; Ta -0.52 -0.94 -3.01; H 0.31 3.38 -0.77; N -2.23 1.99 -1.79; H 2.80 1.95 -0.77; N 2.87 -0.95 -1.79; Ta -0.53 1.98 -3.02; Ta 2.01 0.52 -3.02; N 0.32 3.46 -1.79; N 2.86 1.99 -1.79"}}, "clean_surface": {"work_function_eV": {"rev-vdW-DF2": 3.18, "r²SCAN+rVV10": 2.89, "RPBE": 2.87}, "top_layer's_d_band_centre_from_the_Fermi_level_eV": {"rev-vdW-DF2": {"Ta": 2.07}}, "largest_Hirshfeld_moment_of_an_atom_muB": {"rev-vdW-DF2": 0.0, "r²SCAN+rVV10": 0.32, "RPBE": 0.0}}, "free_atom": {"moment_muB": {"rev-vdW-DF2": 0.0, "r²SCAN+rVV10": 0.0, "RPBE": 0.0}}, "notes_on_the_results": {"doubts": ["The search's lowest site opens no bond of the surface's caps. A separate start, with the atom inside one of the surface's bonds to H, ended with one N–H bond open, 0.35 eV lower in rev-vdW-DF2. So any barriers are those of a metastable adatom, and the barrier to that reaction wasn't calculated.", "For the lowest site, saddle of the hop and clean slab, the program warned in r²SCAN+rVV10 that a lower magnetic order may exist.", "The clean slab is magnetic in r²SCAN+rVV10 (up to 0.32 μB on an atom), but not in rev-vdW-DF2 and RPBE. That magnetism may be an error of the functional, which its values then carry."]}, "run_times": ["r²SCAN+rVV10 relaxation of a clean slab (108 atoms): 7,607 s on 16 vCPUs (AMD EPYC).", "rev-vdW-DF2 relaxation of a clean slab, 2 runs (108 atoms): 105 to 492 s each on 16 vCPUs (AMD EPYC).", "search for sites and paths on the learned potential PET-MAD-S v1.6.0 (109 atoms): 124 s on 8 vCPUs (AMD EPYC).", "rev-vdW-DF2 single points that steer the search in the DFT code, 6 runs (109 atoms): 117 to 634 s each on 16 vCPUs (AMD EPYC, AMD EPYC 9755, Intel Xeon, Intel Xeon 6975P-C).", "search for sites and paths on the learned potential PET-OMat-S v1.0.0, corrected to the DFT points so far, 3 runs (109 atoms): 180 to 258 s each on 8 vCPUs (AMD EPYC, Intel Xeon).", "rev-vdW-DF2 points that settle a minimum, and its search for lower states, in the DFT code, 4 runs (109 atoms): 662 to 2,241 s each on 16 vCPUs (AMD EPYC, Intel Xeon).", "rev-vdW-DF2 points that settle a saddle, and its search for lower states, in the DFT code, 2 runs (109 atoms): 1,210 to 1,437 s each on 16 vCPUs (AMD EPYC, Intel Xeon).", "search for sites between the caps, on the learned potential PET-MAD-S v1.6.0 (109 atoms): 87 s on 16 vCPUs (AMD EPYC).", "search for sites between the caps, on the learned potential PET-OMat-S v1.0.0 (109 atoms): 47 s on 16 vCPUs (AMD EPYC).", "rev-vdW-DF2 single point of a clean slab, with the search for lower states, in the DFT code (108 atoms): 520 s on 16 vCPUs (AMD EPYC).", "rev-vdW-DF2 states of a free atom in the DFT code (1 atoms): 38 s on 8 vCPUs (AMD EPYC).", "rev-vdW-DF2 points that settle a minimum, and its search for lower states, in the DFT code (109 atoms): 113 s on one H100.", "r²SCAN+rVV10 points that settle a minimum, and its search for lower states, in the DFT code (109 atoms): 172 s on one H100.", "RPBE relaxation of a clean slab, 2 runs (108 atoms): 105 to 1,161 s each on 16 vCPUs (AMD EPYC).", "RPBE points that settle a minimum, and its search for lower states, in the DFT code (109 atoms): 63 s on one H100.", "rev-vdW-DF2 single points for the adatom's vibrations in the DFT code, 2 runs (109 atoms): 622 to 757 s each on 16 vCPUs (AMD EPYC 9755, Intel Xeon 6975P-C).", "r²SCAN+rVV10 single point of a clean slab, with the search for lower states, in the DFT code (108 atoms): 3,255 s on 16 vCPUs (AMD EPYC).", "r²SCAN+rVV10 states of a free atom in the DFT code (1 atoms): 108 s on 8 vCPUs (AMD EPYC).", "r²SCAN+rVV10 points that settle a minimum, and its search for lower states, in the DFT code (109 atoms): 3,733 s on 32 vCPUs (AMD EPYC).", "r²SCAN+rVV10 points that settle a saddle, and its search for lower states, in the DFT code (109 atoms): 5,906 s on 32 vCPUs (Intel Xeon).", "RPBE single point of a clean slab, with the search for lower states, in the DFT code (108 atoms): 1,010 s on 16 vCPUs (AMD EPYC).", "RPBE states of a free atom in the DFT code (1 atoms): 17 s on 8 vCPUs (AMD EPYC).", "RPBE points that settle a minimum, and its search for lower states, in the DFT code (109 atoms): 1,201 s on 16 vCPUs (Intel Xeon).", "RPBE points that settle a saddle, and its search for lower states, in the DFT code (109 atoms): 1,715 s on 16 vCPUs (Intel Xeon)."]}